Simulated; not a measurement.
{"formula": "Cu2CoCl4", "space_group": "I-42m", "property": "altermagnetism and spin splitting", "method": {"name": "r²SCAN+U (U = 2.3 eV on Co)", "program": "our DFT code", "known_error": "Its classing of a given order agreed with a second analysis for all 137 antiferromagnets in our tests, so it is as sure as the calculated order and structure."}, "notes": ["In the calculated order, spins are opposed in half of the Co–Co pairs at 5.37 Å and in half at 6.46 Å. The real crystal's pattern can be another.", "The remaining notes are on the crystal's structure and ground state.", "r²SCAN binds monovalent Cu in halides too weakly against divalent Cu and the metal, by 0.3 to 0.5 eV for each Cu atom in our tests against measurement. So it makes the real CuCl, CuBr and CuI unstable, and halides with less Cu too stable.", "In our tests on five chlorides and bromides, the gap in r²SCAN with a U was up to 1.5 eV too narrow.", "r²SCAN+U can choose the wrong magnetic order, or give one to a crystal that really has none."], "values": {"is_altermagnet": false, "largest_spin_moment_within_a_sphere_μB": 2.54}, "structure": {"cell": {"a": 5.371, "c": 10.448}, "sites": [["Cu", "4d", 0, 0.5, 0.25], ["Co", "2a", 0, 0, 0], ["Cl", "8i", 0.2484, 0.2484, 0.1239]], "relaxed_in": "r²SCAN+U (U = 2.3 eV on Co)", "starting_structure": "a calculated one, made by putting other elements into a structure from the Materials Project or the Crystallography Open Database and relaxing it with the learned potential PET-OMat"}, "ground_state": {"method": "r²SCAN+U", "program": "our DFT code", "energy_above_hull_meV_per_atom": 33, "magnetic_order": "antiferromagnetic"}, "repeats": [{"of": "an analysis of altermagnetism", "report": ["VASP calculated it again in r²SCAN+U, from its magnetic order and with no atom moved. The largest moment in an atom's sphere is 2.57 μB, where it was 2.54.", "Spin symmetry: it isn't an altermagnet, since a translation takes one spin's atoms to the other's, which makes the two spins' bands the same at every k-point. None of the orders that the ground state searched is one.", "VASP made no search of its own for magnetic orders."], "run_times": {"this_calculation": ["Our DFT code, r²SCAN+U single point, 3 runs (14 atoms, spin-polarised): from 13 s (25 k-points, light settings) to 17 s (30 k-points) on 4 vCPUs, summing to 47 s.", "Our DFT code, r²SCAN+U single point (14 atoms, 144 k-points, spin-polarised): 18 s on 16 vCPUs (Intel Xeon).", "Our DFT code, r²SCAN+U search for the lowest filling of the orbitals, 2 runs (14 atoms, 15 k-points, spin-polarised, light settings): 22 to 45 s each on 4 vCPUs (Intel Xeon)."]}}], "notes_on_the_results": {"notes": ["It isn't an altermagnet, since a translation takes one spin's atoms to the other's, which makes the two spins' bands the same at every k-point. None of the orders that were searched is one."]}}